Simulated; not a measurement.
{"formula": "VOF", "space_group": "P2/m", "property": "effective masses", "method": {"name": "r²SCAN+U without spin–orbit coupling or phonons, as the bare bands' conductivity masses, averaged over each edge's carriers at 300 K", "program": "The DFT code and BoltzTraP2 26.3.1", "known_error": "We have no test on magnets, whose masses depend strongly on the functional and the U."}, "notes": ["A carrier's mass is the harmonic mean over directions.", "The distance to the next band is the least at one k-point, among the states within 0.1 eV of the edge.", "A density-of-states mass is that of one band with both spins which would hold as many carriers.", "The moments are held in their order, which a real crystal may have lost at 300 K. Another order, even of nearly the same energy, can halve or double a heavy mass.", "These masses can depend strongly on the U, and with the same U two codes differed by a quarter in one of our tests. Real carriers in such a crystal may hop as small polarons, which are left out.", "Coordinates of k are in the reciprocal axes of the conventional cell.", "The remaining notes are on the crystal's structure and ground state.", "In our tests on oxides, the gap in r²SCAN with a U missed measured ones by 0.5 eV on average, and was about as often too wide as too narrow.", "r²SCAN+U can choose the wrong magnetic order, or give one to a crystal that really has none."], "caution": "Some of these results are doubtful; see the notes after them.", "structure": {"cell": {"a": 4.645, "b": 3.043, "c": 13.979, "beta": 91.5}, "sites": [["V", "1a", 0, 0, 0], ["V", "1h", 0.5, 0.5, 0.5], ["V", "2m", 0.0261, 0, 0.333], ["V", "2n", 0.43, 0.5, 0.8328], ["O", "2m", 0.2627, 0, 0.7667], ["O", "2m", 0.3121, 0, 0.433], ["O", "2n", 0.1888, 0.5, 0.9359], ["F", "2m", 0.3153, 0, 0.1063], ["F", "2n", 0.1806, 0.5, 0.6012], ["F", "2n", 0.2314, 0.5, 0.2664]], "relaxed_in": "r²SCAN+U (U = 1 eV on V)", "starting_structure": "a calculated one from the Materials Project"}, "values": {"electron_mass_mₑ": 2.6, "electron_masses_by_direction_mₑ": {"at 15° from the normal to the ab plane": 1.6, "along b": 2.2, "at 15° from a": 9.9}, "electron_density_of_states_mass_mₑ": 1.7, "effective_density_of_conduction_states_at_300_K_per_cm3": 5.6e+19, "conduction_bottom_at": "zone-boundary point k = (0, 0, 0.5)", "distance_to_the_next_conduction_band_of_its_spin_eV": 0.03, "distance_to_the_conduction_bottom_of_the_other_spin_eV": 1.22, "hole_mass_mₑ": 1.7, "hole_masses_by_direction_mₑ": {"at 7° from [101]": 1.1, "along b": 1.8, "at 24° from a": 3.4}, "hole_density_of_states_mass_mₑ": 1.1, "effective_density_of_valence_states_at_300_K_per_cm3": 2.9e+19, "valence_top_at": "zone-boundary point k = (0, 0.5, 0)", "distance_to_the_next_valence_band_of_its_spin_eV": 0.27, "distance_to_the_valence_top_of_the_other_spin_eV": "over 3"}, "ground_state": {"method": "r²SCAN+U", "program": "dft", "energy_above_hull_meV_per_atom": 44, "magnetic_order": "ferromagnetic"}, "notes_on_the_results": {"notes": ["Holes, whose edge lies at the zone-boundary point k = (0, 0.5, 0): 1.09 mₑ at 7° from [101], 1.80 along b and 3.44 at 24° from a, with a harmonic mean of 1.70. Their density-of-states mass, that of one band with both spins which would hold as many carriers as all their valleys do, is 1.11 mₑ. At the edge's own wavevector, the next band of its spin lies 0.52 eV lower. Among the states within 0.1 eV of the edge, that vertical distance falls to about 0.27 eV. The other spin's edge lies about 3.14 eV lower.", "HSE06 puts the conduction bottom at zone-boundary point k = (0.5, 0, −0.5), so the electrons' masses may differ from these.", "The gap of these bands, 0.23 eV, is well under HSE06's, 1.68, but HSE06 can overstate the gaps of such compounds, so either may be the nearer.", "The real crystal may be a metal, without these band edges.", "The remaining notes are on the crystal's structure and ground state.", "The crystal lies 44 meV per atom above another structure of this formula, one from our own calculations in space group Pmn2_1."]}, "run_times": {"this_property": ["r²SCAN+U single point with band energies, 5 runs (18 atoms, 192 k-points, spin-polarised): from 15 s (bands at 249 k-points) to 59 s (bands at 320 k-points) on 16 vCPUs, summing to 3.0 min.", "BoltzTraP2, band interpolation and Boltzmann transport (18 atoms, 5 bands, 565 irreducible k-points): 6 s on 4 vCPUs (Intel Xeon).", "Together these used 49 vCPU-minutes."]}}